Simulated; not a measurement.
{"formula": "ZnAs", "space_group": "P-1", "property": "optical response and colour of a metal", "method": {"name": "r²SCAN", "program": "dft", "known_error": "In our tests on 21 metals, its reflectance near 633 nm missed the measured one by 4 percentage points in the median, but by 19 to 28 in copper, TiN and AuAl₂, and in an earlier test by 38 in VN."}, "notes": ["The spectrum is that of independent particles, without local fields or spin–orbit coupling. The free electrons' damping isn't calculated, but taken as 0.1 eV. The transitions between bands are smeared by 0.1 eV, and their lifetimes, which would smooth peaks and dips, are left out.", "A reflectance is a flat surface's at normal incidence, and the colour is that of its mirror reflection in daylight. They and ε are means over polarisations. The film is free-standing and has that mean ε, and the sunlight is AM1.5G. The sphere is far smaller than the wavelength, and a value for a range is a mean over photon energy."], "structure": {"cell": {"a": 4.184, "b": 4.19, "c": 5.823, "alpha": 107.08, "beta": 91.12, "gamma": 119.58}, "sites": [["Zn", "2i", 0.2217, 0.0644, 0.2072], ["As", "2i", 0.0949, 0.5572, 0.72]], "relaxed_in": "r²SCAN", "starting_structure": "a calculated one from the Alexandria database"}, "values": {"unscreened_plasma_energy_of_free_electrons_eV": null, "polarisation_of_plasmon_and_onset": "none, as they are those of the mean ε", "lowest_plasmon_eV": null, "interband_onset_eV": null, "reflectance_percent": {"450 nm": 42, "550 nm": 42, "633 nm": 40, "650 nm": 40}, "permittivity_at_633_nm": {"ε1": 16, "ε2": 9.9}, "interband_ε2": {"0.5 eV": 11, "0.75 eV": 7.5, "1 eV": 6.1, "1.25 eV": 5.2, "1.5 eV": 6.1, "2 eV": 10, "3 eV": 15, "5 eV": 12}, "colour_CIELAB": {"L*": 71, "a*": -1, "b*": -1, "C*": 1}, "sunlight_absorbed_by_an_opaque_piece_percent": 61, "daylight_through_a_10_nm_film_percent": 29, "width_of_hyperbolic_range_eV": 0.0, "absorption_of_a_small_sphere_in_water_um2_per_um3": {"400 to 700 nm": 6.6, "700 to 1350 nm": 2.2}, "mean_interband_ε2_from_800_to_2500_nm": 6.7}, "ground_state": {"method": "r²SCAN", "program": "dft", "energy_above_hull_meV_per_atom": 46, "magnetic_order": "none"}, "notes_on_the_results": {"notes": ["In this method it is a semimetal, whose few free carriers depend on how the Fermi level is smeared. Their plasma energy comes out about 1.1 eV (1.6 at 22° from c, 1.0 at 58° from a and 0.6 at 29° from b), which is too rough to count as a value, and the plasmon gets none either.", "Up to 8 eV, the mean ε₂ of the transitions between bands has local peaks of 18 at 3.3 eV and 18 at 4.4 eV. It is already over 1 at 0.3 eV, the lowest energy that is looked at, so no onset is given.", "At 633 nm, by axis, ε is 13 + 5.4i at 35° from b, 15 + 6.9i at 10° from a and 21 + 17i at 15° from c. Depending on the polarisation, the reflectance runs from 34 to 49%, a contrast of 14 points by the unrounded values.", "The absorption of a small sphere of it in water has no strong, clear peak between 0.5 and 5 eV, but rises to 42 μm² per μm³ by 5 eV. The sphere's plasmon needs ε₁ near −3.5 and a small ε₂.", "From 3.30 eV to 4.86 eV, ε₁ is negative for one polarisation and positive for another. But to count as hyperbolic it has to be larger in size than ε₂ in both, and no such range is 0.05 eV wide. Within that stretch it comes nearest at 4.24 eV, where ε is −7.3 + 15i nearly perpendicular to the ab plane and 10 + 20i at 24° from b.", "The remaining notes are on the crystal's structure and ground state.", "Another structure of this formula, a measured one (COD 4340532) in space group Pbca, lies 22 meV per atom below the crystal."]}, "run_times": {"this_property": ["r²SCAN single point with independent-particle optics (4 atoms, 770 k-points, 53 bands, k·p interpolation between the k-points): 68 s on 4 vCPUs (AMD EPYC)."]}}